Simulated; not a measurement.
{"formula": "HfPtAu", "space_group": "I4mm", "property": "electric field gradients and quadrupole couplings", "method": {"name": "r²SCAN", "program": "dft", "known_error": "These runs use's own PAW data, which differ from the ground state's."}, "notes": ["The gradients are for atoms at rest. Vzz is the tensor's principal value of largest size. A coupling is the size of eQVzz/h, for the isotope's tabulated quadrupole moment Q (Stone, IAEA, INDC(NDS)-0833, 2021).", "Spin–orbit coupling is left out, which can move the gradients at and beside Hf, Pt and Au. In our tests it moved some heavy elements' by next to nothing, and Bi's in Bi₂Se₃ by over half.", "We haven't compared a gradient at Pt with measurement, so the known error doesn't cover it."], "caution": "Some of these results are doubtful; see the notes after them.", "structure": {"cell": {"a": 3.496, "c": 8.687}, "sites": [["Hf", "2a", 0, 0, 0], ["Pt", "2a", 0, 0, 0.3478], ["Au", "2a", 0, 0, 0.6722]], "relaxed_in": "r²SCAN", "starting_structure": "a calculated one from the Open Quantum Materials Database"}, "values": {"sites": {"Hf": {"Vzz_1e21_V_per_m2": -0.67, "asymmetry": 0.0, "isotope": "177Hf", "quadrupole_coupling_size_MHz": 54.6, "highest_NQR_line_MHz": 11.7}, "Pt": {"Vzz_1e21_V_per_m2": -17.6, "asymmetry": 0.0}, "Au": {"Vzz_1e21_V_per_m2": -18.0, "asymmetry": 0.0, "Vzz_axis": "along c (along its bonds to Hf and Pt)", "isotope": "197Au", "quadrupole_coupling_size_MHz": 238, "highest_NQR_line_MHz": 119}}}, "ground_state": {"method": "r²SCAN", "program": "dft", "energy_above_hull_meV_per_atom": 6, "magnetic_order": "none"}, "notes_on_the_results": {"notes": ["By Löwdin's projections in the DFT code, Au's d orbitals hold 9.55 electrons, and dxy + dx²−y² − (dxz + dyz)/2 − dz² is +0.04, with z along the axis of Vzz. These counts move charge from anions to cations, so they compare only between sites with like neighbours, and to about 0.03 electron. A positive imbalance makes Vzz more positive, but uneven p orbitals, which aren't counted, often outweigh it.", "The gradient at Pt is what is left of large parts that cancel.", "The gradient at Au is less sure than the known error says. Those of linear gold(I) were 11 to 38% too small, and those of square-planar gold(III) up to 1.9 mm/s off, most of all where the measured one is near zero.", "At Hf and Pt, a coarser mesh of k-points may change the gradient by up to a quarter, or by 0.04 × 10²¹ V/m² where it is small.", "The remaining notes are on the crystal's structure and ground state.", "The crystal lies 6 meV per atom above another structure of this formula, one from OQMD in space group P4/nmm."]}, "run_times": {"this_property": ["r²SCAN single point with electric field gradients (3 atoms, 19,773 k-points): 73 s on 4 vCPUs (Intel Xeon).", "r²SCAN single point with electric field gradients on a coarser k-mesh as a check (3 atoms, 7,776 k-points): 70 s on 4 vCPUs (Intel Xeon).", "r²SCAN single point (3 atoms, 4,000 k-points): 32 s on 4 vCPUs (AMD EPYC).", "Together these used 12 vCPU-minutes."]}}